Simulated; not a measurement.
{"property": "XPS core-level shifts at a defect", "host": "α-Al₂O₃", "formula": "Al2O3", "space_group": "R-3c", "defect": "Ru on a site of Al", "symbol": "Ru_Al(-1)", "charge": -1, "series": ["Core-level shifts of the host's atoms around a guest on a site of Al in α-Al₂O₃"], "method": "Every value is calculated by DFT, and not measured, in the plane-wave PAW program VASP 6.6.1. The cell has 190 sites, on a lattice from r²SCAN in our DFT code, with one mean-value k-point, a cutoff of 410 eV and the PAW files Al_GW, O and Ru_pv. The start is the lowest state of this charge in an earlier search of many sites, shapes and spins, in r²SCAN and HSE06. Its relaxation is in the meta-GGA r²SCAN, as a closed shell. That state's bonds, charges and core levels are used to choose at most three atoms, within 5.5 Å of the defect. On that structure, r²SCAN, the screened hybrid HSE06 and the GGA PBEsol give each one's binding energy as the difference of two total energies (ΔSCF), without and with a whole core hole. Its electron leaves the cell, the valence electrons relax, and the atoms and the other core electrons are held. The hole has no spin, and there is no spin–orbit coupling. Such an energy holds a constant of the PAW file, so only its shift is given, from a reference in the same supercell. Our own code aligns each cell with the perfect one by its far atoms' core levels, and takes out the potential of a charged defect's images, as Kumagai and Oba's point charges (Phys. Rev. B 89, 195205) in the crystal's calculated static permittivity. Bader charges are from critic2, with the smooth valence density summed in the whole density's basins, so they can differ from all-electron ones. The warm-ups start from neutral atoms' density, which in a charged cell draws a harmless warning from VASP's mixer (BRMIX).", "definitions": "A positive shift is to a higher binding energy. It's that between two peaks of one sample, with one Fermi level, in the limit of few defects. A defect that moves the Fermi level also moves all the peaks together, which isn't counted. A charged defect's own potential is counted, with no screening by free carriers or by a nearby defect of the other sign. The initial-state part is from the Kohn–Sham core level in the ground state, and the screening part is the rest, which is negative where the electrons screen the hole better than at the reference. The final state is the one that an SCF with a closed shell reached, and there are no satellites, widths or intensities. Few atoms lie beside a dilute defect, so a shift doesn't show that its peak could be seen. A small v is a vacancy.", "lab_check": "This method missed its lab check, whose mark was a mean miss of 25%. On 36 shifts of a host's atom with one or two known bonds changed, r²SCAN's mean miss was 0.63 eV, or 56% of the measured shifts' mean size (59% in HSE06 and 52% in PBEsol). Of the 34 that were measured at 0.3 eV or more, it gave 33 the right sign and 1 almost no shift, but it gave the smaller shift of Si–H in silicon the wrong sign. All are lines of O, C, Si, Ge or As, so no metal's line was checked, and none was measured at a lone defect in a bulk crystal. They are of the same bond at a surface, at an interface or in a film, where its strain, screening and charge differ. Our shift was too large in 13 of the 14 where our defect was charged (mostly O–H), and too small in 15 of the 22 where it was neutral. On 6 shifts between two forms of a guest, mostly in heavily doped or implanted samples, r²SCAN's mean miss was 2.55 eV (89%), with every sign right. Most of that miss is from two shifts in SiO₂ between forms of opposite charge, which it made about 2.5 times too large.", "known_error": "In our tests in r²SCAN, a cell about twice as large moved 35 shifts at 16 charged defects by a mean 0.02 eV (1.5% of their mean size) and at most 0.08, and 12 shifts at 6 neutral ones by a mean 0.04 eV (6%) and at most 0.15, at a deep defect in silicon. A cutoff of 600 eV with harder PAW files for the light elements moved 20 shifts by a mean 0.01 eV (0.7%). Like atoms' core levels in the perfect cells differ by up to 0.04 eV, and mostly by under 0.01, so a shift of under 0.1 eV means little. Searching 47 defects again, with three times the random moves, found a state that was over 0.1 eV lower at 5 of their 154 stable charges (3%), all in oxides.", "notes": ["Ru's own line isn't given, as this defect is the reference for Ru's other forms in this crystal.", "In our tests on a few gas molecules, the frozen core of this PAW file for Al put two Al 2p shifts a mean 0.15 eV (12%) off all-electron ΔSCF's in PySCF."], "lines": [{"line": "O 1s", "atom": "O3", "which": "the O whose bonds the defect changes most, or one of several such, which is on or near a site of its own, 2.1 Å from the nearest part of the defect", "neighbours_in_r²SCAN": "3 Al at 1.80 to 1.92 Å and 1 Ru at 2.07 Å", "Bader_charge_in_r²SCAN_e": -1.56, "against": "the line of O in the perfect crystal", "shift_eV": {"r²SCAN": -0.96, "HSE06": -0.91, "PBEsol": -0.88}, "agreement_between_methods": "The three methods agree on the sign. They span 0.08 eV, or 9% of their mean size.", "parts_in_r²SCAN_eV": {"initial_state": -0.75, "screening": -0.21}, "alignment_and_images_included_in_r²SCAN_eV": -0.29, "reference_sites_in_r²SCAN": [{"neighbours": "4 Al at 1.86 to 1.97 Å", "Bader_charge_e": -1.67}]}, {"line": "Al 2p", "atom": "Al16", "which": "of the Al at and around the defect, the one with the largest initial-state shift, which is on or near a site of its own, 3.3 Å from the nearest part of the defect", "neighbours_in_r²SCAN": "6 O at 1.80 to 2.00 Å", "Bader_charge_in_r²SCAN_e": 2.51, "against": "the line of Al in the perfect crystal", "shift_eV": {"r²SCAN": -0.55, "HSE06": -0.54, "PBEsol": -0.54}, "agreement_between_methods": "The three methods agree on the sign. They span 0.01 eV, or 2% of their mean size.", "parts_in_r²SCAN_eV": {"initial_state": -0.52, "screening": -0.03}, "alignment_and_images_included_in_r²SCAN_eV": -0.28, "reference_sites_in_r²SCAN": [{"neighbours": "6 O at 1.86 to 1.97 Å", "Bader_charge_e": 2.51}]}], "structure_in_r²SCAN": {"shape": "One Ru lies on a 6-fold site of Al, with 6 O at 2.07 to 2.08 Å and 1 Al at 2.56 Å.", "largest_force_eV_per_Å": 0.02, "nearest_and_most_shifted_atoms": {"columns": "atom, x, y and z (Å from the defect's middle), Bader charge (e), and initial-state shift (eV; Al 2p and O 1s) from its own site in the perfect crystal, or for one of the defect's own atoms from its reference", "rows": ["Ru1 0.000 0.000 0.000 +1.01 –", "O2 -1.022 -1.510 0.987 -1.56 -0.75", "O3 -0.797 1.640 0.987 -1.56 -0.75", "O4 1.819 -0.130 0.987 -1.56 -0.75", "O5 0.807 -1.346 -1.361 -1.55 -0.41", "O6 0.763 1.372 -1.361 -1.55 -0.41", "O7 -1.569 -0.025 -1.361 -1.55 -0.41", "Al8 0.000 0.000 -2.561 +2.51 -0.32", "Al9 -2.358 -1.366 -0.385 +2.51 -0.44", "Al10 -0.004 2.726 -0.385 +2.51 -0.44", "Al11 2.363 -1.359 -0.385 +2.51 -0.44", "O12 -3.115 -0.109 0.924 -1.67 -0.38", "O13 1.464 2.753 0.924 -1.67 -0.38", "O14 1.653 -2.644 0.924 -1.67 -0.38", "Al15 0.006 -2.758 1.769 +2.51 -0.52", "Al16 -2.391 1.375 1.769 +2.51 -0.52", "Al17 2.386 1.384 1.769 +2.51 -0.51", "Al18 -2.380 -1.396 2.256 +2.51 -0.51", "Al19 2.400 -1.363 2.256 +2.51 -0.51"]}, "primitive_cell_Å": ["-4.7596 0.0000 0.0000", "2.3798 -4.1219 0.0000", "-2.3798 1.3740 4.3321"], "supercell_matrix": [[-2, -3, -1], [0, 2, -1], [3, 0, -1]], "nearest_image_Å": 12.7}, "run_times": ["r²SCAN relaxation in VASP, with core levels and a triplet's single point (190 atoms): 1,168 s on 16 vCPUs (AMD EPYC).", "r²SCAN relaxation of the perfect cell in VASP, with core levels and Bader charges (190 atoms): 284 s on 16 vCPUs (AMD EPYC).", "r²SCAN single point in VASP, and its Bader charges in critic2, 2 runs (190 atoms): 176 to 226 s each on 16 vCPUs (AMD EPYC, Intel Xeon).", "r²SCAN single points without a core hole and with each, in VASP, from a semilocal warm-up, 3 runs (190 atoms): 305 to 764 s each on 16 vCPUs (AMD EPYC).", "HSE06 single point without a core hole, in VASP, from a semilocal warm-up, 2 runs (190 atoms): 979 to 1,105 s each on 16 vCPUs (AMD EPYC).", "HSE06 single point with a core hole, in VASP, from a semilocal warm-up, 4 runs (190 atoms): 802 to 1,133 s each on 16 vCPUs (AMD EPYC, Intel Xeon).", "PBEsol single points without a core hole and with each, in VASP, from a semilocal warm-up, 3 runs (190 atoms): 177 to 326 s each on 16 vCPUs (AMD EPYC, Intel Xeon).", "PBEsol single point without a core hole, in VASP, from a semilocal warm-up (190 atoms): 63 s on 16 vCPUs (Intel Xeon)."]}